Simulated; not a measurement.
{"formula": "SnP2", "space_group": "Cmmm", "property": "Bader charges", "method": {"name": "r²SCAN, with Bader's analysis of the density", "program": "our DFT code", "known_error": "In our tests on over 100 crystals, our DFT code's and VASP's mean charges of an element differed by 0.01 e in the median, and by about 0.3 e at most, in perchlorates, where our DFT code's match a calculation with all the electrons."}, "notes": ["A Bader charge is not an oxidation state: in a salt it's usually smaller, and in an alloy it also counts how the atoms share the space.", "Our own script averages the atoms' charges, and gives any maximum of the density on a bond between two like atoms of a non-metal or metalloid to those atoms.", "Electrons between the atoms, as in an electride, count as an atom's unless the density has a maximum there.", "The values leave out spin–orbit coupling."], "caution": "The crystal's structure or ground state is in some doubt; see the notes after the results.", "values": {"mean_charges_e": {"Sn": 0.58, "P": -0.29}, "mean_basin_volumes_Å3": {"Sn": 26.1, "P": 22.3}}, "structure": {"cell": {"a": 3.21, "b": 9.979, "c": 4.42}, "sites": [["Sn", "2a", 0, 0, 0], ["P", "4j", 0, 0.1781, 0.5]], "relaxed_in": "r²SCAN", "starting_structure": "a calculated one from the Alexandria database"}, "ground_state": {"method": "r²SCAN", "program": "our DFT code", "energy_above_hull_meV_per_atom": 80, "magnetic_order": "none"}, "notes_on_the_results": {"notes": ["The remaining notes are on the crystal's structure and ground state.", "The crystal lies 80 meV per atom above another structure of this formula, one built by analogy with a form of SiP₂, in space group Pa-3."]}, "run_times": {"this_property": ["Our DFT code, r²SCAN single point with Bader charges (3 atoms, 3,000 k-points): 28 s on 4 vCPUs (Intel Xeon)."]}}